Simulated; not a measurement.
{"formula": "Hf2Ru3Ir3", "space_group": "Pmmm", "property": "orbital make-up of the electronic states", "method": {"name": "r²SCAN, with Löwdin's projections of the states", "program": "our DFT code", "known_error": "In our tests on 61 crystals, our DFT code and VASP agreed within 0.05 eV on a centre and 1 point on a share nine times in ten, but another choice of orbitals often changes a share by 10 to 60% of itself, and typically moves a centre by 0.1 eV, or by 0.3 for an early metal's d and 0.7 for a metal's p."}, "notes": ["Our DFT code projects the states on free atoms' orbitals, made orthogonal by Löwdin's method, and our own script averages over energy, so counts and shares are approximate.", "A shell's centre is the mean energy of the middle 80% of its filled states, over all its element's atoms, and its marks are the means around their 10% and 90% points. Its count includes its share of the bonds, so a formally empty shell has one too.", "Energies are from the Fermi level, and states are counted down to −12 eV, or −17 for Hf 5d. A shell may have gaps between its marks, so its centre is a mean and needn't be a level. Weight in a distant band can pull a mark far out, and the centre too.", "Densities of states are of both spins, and are converged to about 5%, except beside narrow peaks and in dips. Those at the Fermi level are averaged over about 0.1 eV, so beside a steep edge they take in its tail.", "The rest of the states lies in shells that aren't named, such as most elements' outer s, or in no orbital, as between the atoms. Most metals' empty p shells aren't projected on, so their neighbours' counts and shares take in part of that weight.", "These states are calculated without spin–orbit coupling, which would split Hf 5d and Ir 5d."], "structure": {"cell": {"a": 3.925, "b": 3.926, "c": 7.899}, "sites": [["Hf", "2q", 0, 0, 0.2505], ["Ru", "1b", 0.5, 0, 0], ["Ru", "1e", 0, 0.5, 0], ["Ru", "1g", 0, 0.5, 0.5], ["Ir", "1d", 0.5, 0, 0.5], ["Ir", "2t", 0.5, 0.5, 0.2497]], "relaxed_in": "r²SCAN", "starting_structure": "a calculated one from the Alexandria database"}, "values": {"filled_shells": {"Hf 5d": {"electrons_per_atom": 3.0, "centre_eV": -3.0, "lower_mark_eV": -5.5, "upper_mark_eV": -0.6}, "Ru 4d": {"electrons_per_atom": 7.3, "centre_eV": -2.39, "lower_mark_eV": -4.9, "upper_mark_eV": -0.5}, "Ir 5d": {"electrons_per_atom": 7.9, "centre_eV": -3.07, "lower_mark_eV": -5.2, "upper_mark_eV": -0.8}}, "states_at_the_fermi_level_per_eV_per_atom": 1.07, "mean_states_per_eV_per_atom_in_ranges_from_the_fermi_level": {"−1.5 to 0 eV": 1.25, "−0.3 to 0 eV": 1.03, "0 to 0.3 eV": 1.02, "0 to 1.5 eV": 0.59}, "shares_at_the_fermi_level_percent": {"Ru 4d": 44, "Ir 5d": 27, "Hf 5d": 15, "the rest": 14}, "states_at_the_fermi_level_per_eV_per_atom_of_its_element": {"Hf 5d": 0.62, "Ru 4d": 1.25, "Ir 5d": 0.78}}, "ground_state": {"method": "r²SCAN", "program": "our DFT code", "energy_above_hull_meV_per_atom": 103, "magnetic_order": "none"}, "notes_on_the_results": {"notes": ["Within 1.5 eV of the Fermi level the density of states, per eV and atom and averaged over about 0.1 eV, is highest (1.77) at the lower end of that range. Within 1.5 eV of the Fermi level it is lowest (0.36) at +0.90 eV."]}, "run_times": {"this_property": ["Our DFT code, r²SCAN single point with density of states (8 atoms, 405 k-points, 2,601-point k-mesh for the density of states): 14 s on 16 vCPUs (AMD EPYC)."]}}